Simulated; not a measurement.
{"formula": "NaSrPaO4", "space_group": "Imma", "property": "band gap", "method": {"name": "HSE06, without phonons or spin–orbit coupling, but for the values that name the coupling", "program": "dft", "known_error": "In our three tests on gaps that end in an empty f level, HSE06 without spin–orbit coupling lay 0 to 1.1 eV above the measured optical gap."}, "notes": ["The change that spin–orbit coupling makes to the gap is from HSE06 made self-consistent with it.", "Coordinates of k are in the reciprocal axes of the conventional cell.", "The remaining notes are on the crystal's structure and ground state.", "Few compounds of Pa have been made, so a missing competing phase is likelier than usual."], "values": {"band_gap_eV": 5.18, "gap_type": "indirect", "valence_top_at": "zone-boundary point k = (0.5, 0, 0.5)", "conduction_bottom_at": "Γ", "least_direct_gap_eV": 5.23, "least_direct_gap_at": "Γ", "band_gap_with_spin_orbit_eV": 5.03, "gap_type_with_spin_orbit": "direct, or nearly so", "least_direct_gap_with_spin_orbit_eV": 5.03}, "structure": {"cell": {"a": 7.135, "b": 7.158, "c": 10.124}, "sites": [["Na", "4e", 0, 0.25, 0.5957], ["Sr", "4a", 0, 0, 0], ["Pa", "4c", 0.25, 0.25, 0.25], ["O", "8h", 0, 0.0556, 0.2454], ["O", "8i", 0.2347, 0.25, 0.0444]], "relaxed_in": "r²SCAN", "starting_structure": "a calculated one from the Alexandria database"}, "ground_state": {"method": "r²SCAN", "program": "dft", "energy_above_hull_meV_per_atom": 93, "band_gap_eV": 3.63, "band_gap_with_spin_orbit_eV": 3.44, "magnetic_order": "none"}, "run_times": {"this_property": ["HSE06 single point with band energies, 2 runs (14 atoms): 25 s (16 k-points, bands at 1 k-point) and 92 s (3×3×3 k-mesh, bands at 6 k-points) on 16 vCPUs (Intel Xeon).", "HSE06+SOC single point with band energies (14 atoms, 16 k-points, bands at 1 k-point): 2.0 min on 16 vCPUs (Intel Xeon).", "Together these used 63 vCPU-minutes."]}}